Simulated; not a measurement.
{"formula": "Cd2OS", "space_group": "P3m1", "property": "relaxed structure and formation energy", "method": {"name": "r²SCAN", "program": "dft", "known_error": "On compounds other than oxides and halides in our tests, it missed measured formation enthalpies by 0.06 eV per atom and volumes by 1.6% on average. Its competing phases and elements may have used any of our builds. Put on one zero, their energies agreed within 0.13 meV per atom in nine of ten, but about one magnetic run in fifty ended in another state."}, "notes": ["A learned potential took the relaxation's first steps, and DFT finished it. No distortion of lower symmetry was looked for, except any that an order of spins or orbitals brings, so the crystal may be unstable against one.", "The hull is built from a list of measured and predicted phases of these elements, in the same method. Most of those were relaxed by a learned potential and then loosely by DFT, which in a few left the potential's cell as it was.", "A label such as Cd1 counts that element's sites, in the structure's order.", "The formation energy is relative to hcp Cd, O₂ molecules and orthorhombic S₈."], "caution": "Some of these results are doubtful; see the notes after them.", "structure": {"cell": {"a": 3.86, "c": 6.351}, "sites": [["Cd", "1a", 0, 0, 0], ["Cd", "1b", "1/3", "2/3", 0.4311], ["O", "1a", 0, 0, 0.3437], ["S", "1b", "1/3", "2/3", 0.8303]], "relaxed_in": "r²SCAN", "before_relaxation": {"source": "a calculated one from the Open Quantum Materials Database", "space_group": "P3m1", "cell": {"a": 3.897, "c": 6.36}, "sites": [["Cd", "1a", 0, 0, 0], ["Cd", "1b", "1/3", "2/3", 0.4344], ["O", "1a", 0, 0, 0.347], ["S", "1b", "1/3", "2/3", 0.8349]]}}, "values": {"formation_energy_eV_per_atom": -0.894, "energy_above_hull_meV_per_atom": 139, "cohesive_energy_eV_per_atom": 2.88, "band_gap_eV": 0.0, "states_at_fermi_level_per_eV_per_atom": 0.01, "unenhanced_sommerfeld_coefficient_mJ_per_K2_per_mol_of_atoms": 0.02, "density_g_per_cm3": 5.53, "volume_Å3_per_atom": 20.49, "magnetic_order": "none", "dimensions_of_bonding": 3, "is_polar": true, "nearest_neighbours_Å": {"Cd–O": 2.18, "Cd–S": 2.48}, "neighbours": {"Cd1": "1 O at 2.18 Å and 3 S at 2.48 Å [CdOS₃ tetrahedron, angles 102 to 116°]", "Cd2": "3 O at 2.30 Å and 1 S at 2.54 Å [CdO₃S, with angles of 104 and 114°]", "O": "4 Cd (1 at 2.18 and 3 at 2.30 Å)", "S": "4 Cd (3 at 2.48 and 1 at 2.54 Å)"}, "shortest_distances_of_other_pairs_Å": {"Cd–Cd": 3.53}, "lowest_mixture_of_other_formulas": [{"formula": "CdO", "space_group": "Fm-3m", "share_of_atoms": 0.5, "formation_energy_eV_per_atom": -1.257, "structure_is_from": "the Materials Project"}, {"formula": "CdS", "space_group": "P6_3mc", "share_of_atoms": 0.5, "formation_energy_eV_per_atom": -0.81, "structure_is_from": "the Materials Project"}], "energy_above_that_mixture_meV_per_atom": 139}, "notes_on_the_results": {"notes": ["The states at the Fermi level are averaged over about 0.1 eV. The mesh of k-points doesn't resolve so few, so they and the Sommerfeld coefficient are only rough.", "Through its 1 O and 3 S, Cd1 shares corners with 12 Cd (Cd–O/S–Cd 102 to 116°). Through its 3 O and 1 S, Cd2 shares corners with 12 Cd (Cd–O/S–Cd 104 to 116°).", "Another structure of this formula, one from Alexandria in space group I-42d, lies 67 meV per atom below the crystal. That structure has a formation energy of −0.961 eV per atom and 20.2 Å³ per atom, and is listed with 8 atoms in its primitive cell. On its own mesh of k-points, that structure's gap is 0.7 eV in r²SCAN (a full calculation, which looks between those k-points, may find it up to 1 eV narrower, or closed).", "No lower state came from starting with parallel spins.", "Any gap is under 0.05 eV, as the valence and conduction bands touch or nearly do.", "Its bands, in r²SCAN, touch or overlap only slightly, and that functional can close a real gap."]}, "run_times": {"relaxation_and_ground_state": ["The learned potential PET-MAD, first guess at the structure, which DFT may not use (4 atoms): 14 s on 4 vCPUs (Intel Xeon).", "r²SCAN single point, 4 runs (4 atoms): from 7 s (450 k-points, light settings) to 10 s (450 k-points, spin-polarised, light settings) on 4 vCPUs (AMD EPYC), summing to 34 s.", "r²SCAN relaxation (4 atoms, 576 k-points, 5 steps): 16 s on 4 vCPUs (AMD EPYC).", "r²SCAN relaxation (4 atoms, 3,179 k-points, 4 steps): 18 s on 16 vCPUs (AMD EPYC).", "r²SCAN single point with band energies, 2 runs (4 atoms, 600 k-points): 8 s (bands at 3 k-points) and 17 s (bands at 323 k-points) on 4 vCPUs (AMD EPYC).", "r²SCAN single point with band energies (4 atoms, 600 k-points, bands at 1,005 k-points): 9 s on 16 vCPUs (AMD EPYC).", "Together these used 13 vCPU-minutes."]}}